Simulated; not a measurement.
{"formula": "KLiICl", "space_group": "P3m1", "property": "refractive index and optical absorption", "method": {"name": "r²SCAN+rVV10 by independent particles, moved to HSE06's gap, without excitons, local fields, phonons or spin–orbit coupling", "program": "dft", "known_error": "In our tests on 54 crystals with direct gaps over 1.2 eV, it missed the refractive index measured below the gap by 3% on average, while Abbe numbers were about a quarter too high, and absorption near the edge was often only half the measured."}, "notes": ["If p, d or f levels of I form a band edge, spin–orbit coupling mixes them, which can shrink the spread between polarisations.", "The onsets rest on HSE06's gap, which is too narrow in such halides, and leave out excitons, which lower a real edge and so take back part of that error. In our tests on five, that gap lay from 1.5 eV under the measured edge of absorption to 0.3 above it.", "The remaining notes are on the crystal's structure and ground state.", "The gap of a halide in r²SCAN+rVV10 is typically 25 to 35% too narrow, by our tests.", "With spin–orbit coupling a gap in r²SCAN+rVV10 is usually too narrow, so it needn't be nearer the real one than the gap without."], "caution": "Some of these results are doubtful; see the notes after them.", "values": {"refractive_index_at_long_wavelengths": 1.66, "electronic_permittivity": 2.77, "refractive_index_at_589_nm": 1.69, "refractive_index_at_589_nm_by_polarisation": {"across c": 1.71, "along c": 1.67}, "birefringence_at_long_wavelengths": 0.031, "birefringence_at_589_nm": 0.036, "abbe_number": 33, "onset_of_direct_absorption_at_1_per_μm_eV": 5.59, "onset_above_band_gap_eV": 0.02, "onset_of_direct_absorption_at_10_per_μm_eV": 6.19, "direct_absorption_at_589_nm_per_μm": 0, "efficiency_of_an_ideal_solar_cell_0.5_μm_thick_by_direct_absorption_percent": 0.0}, "structure": {"cell": {"a": 4.588, "c": 7.169}, "sites": [["K", "1a", 0, 0, 0], ["Li", "1b", "1/3", "2/3", 0.5059], ["I", "1c", "2/3", "1/3", 0.6598], ["Cl", "1b", "1/3", "2/3", 0.1937]], "relaxed_in": "r²SCAN+rVV10", "starting_structure": "a calculated one from the Alexandria database"}, "ground_state": {"method": "r²SCAN+rVV10", "program": "dft", "energy_above_hull_meV_per_atom": 92, "magnetic_order": "none"}, "notes_on_the_results": {"notes": ["Every transition is moved up by 0.49 eV, which makes the least direct gap 5.57 eV, as in HSE06. That is also its band gap.", "The transition across r²SCAN+rVV10's least direct gap, at Γ, is allowed: its Kane energy 2|p|²/m is 5.98 eV, as a mean over polarisations (9.0 across c and 0.00 along c). That is summed over the 2 transitions within about 0.03 eV of the lowest.", "Some polarisation reaches 1 per μm at 5.57 eV, and at 5.83 eV all of them do, a spread of 0.25 eV. By axis, it is first reached at 5.57 eV across c and 5.83 eV along c.", "Up to 13 eV, the mean ε₂, smoothed by 0.1 eV, has peaks of 4.1 at 6.9 eV, 6.3 at 8.2 eV and 4.6 at 9.6 eV.", "Spin–orbit coupling, which is left out, narrows the least direct gap by 0.35 eV, and may move the onsets by as much."]}, "run_times": {"this_property": ["HSE06 single point with band energies (4 atoms, 48 k-points, bands at 5 k-points): 14 s on 16 vCPUs (Intel Xeon).", "r²SCAN+rVV10 single point with independent-particle optics (4 atoms, 144 k-points, 42 bands, k·p interpolation between the k-points): 18 s on 4 vCPUs (Intel Xeon).", "r²SCAN+rVV10 single point with independent-particle optics (4 atoms, 144 k-points, 1 k-point for the optics, 13 empty bands): 12 s on 4 vCPUs (Intel Xeon).", "Together these used 5.7 vCPU-minutes."]}}